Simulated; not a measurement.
{"formula": "LaAu2As2", "space_group": "I4/mmm", "property": "optical response and colour of a metal", "method": {"name": "r²SCAN", "program": "dft", "known_error": "In our tests on 21 metals, its reflectance near 633 nm missed the measured one by 4 percentage points in the median, but by 19 to 28 in copper, TiN and AuAl₂, and in an earlier test by 38 in VN."}, "notes": ["The spectrum is that of independent particles, without local fields or spin–orbit coupling. The free electrons' damping isn't calculated, but taken as 0.1 eV. The transitions between bands are smeared by 0.1 eV, and their lifetimes, which would smooth peaks and dips, are left out.", "A reflectance is a flat surface's at normal incidence, and the colour is that of its mirror reflection in daylight. They and ε are means over polarisations. The film is free-standing and has that mean ε, and the sunlight is AM1.5G. The sphere is far smaller than the wavelength, and a value for a range is a mean over photon energy.", "r²SCAN puts the filled d bands of Au too high, so any transitions from them begin too low, in a true metal by some tenths of an eV. r²SCAN misplaces the f levels of La, so the transitions from or to them are unreliable.", "The lowest plasmon is taken as the first energy at which ε₁ rises through zero with an ε₂ under 2, or under 5 if that zero is sharp. The strongest peak of energy loss can lie far higher. Over 8 eV ε₁ often grazes zero, so the plasmon can be many eV wide, and another zero could have counted. Its energy hasn't been tested against measurement."], "structure": {"cell": {"a": 4.187, "c": 12.288}, "sites": [["La", "2a", 0, 0, 0], ["Au", "4d", 0, 0.5, 0.25], ["As", "4e", 0, 0, 0.3909]], "relaxed_in": "r²SCAN", "starting_structure": "a calculated one from the Alexandria database"}, "values": {"unscreened_plasma_energy_of_free_electrons_eV": 4.65, "least_unscreened_plasma_energy_over_polarisations_eV": 2.97, "polarisation_of_plasmon_and_onset": "along c", "lowest_plasmon_eV": 12.85, "interband_onset_eV": null, "reflectance_percent": {"450 nm": 49, "550 nm": 53, "633 nm": 52, "650 nm": 52}, "permittivity_at_633_nm": {"ε1": 7.8, "ε2": 17}, "interband_ε2": {"0.5 eV": 43, "0.75 eV": 31, "1 eV": 20, "1.25 eV": 13, "1.5 eV": 11, "2 eV": 17, "3 eV": 16, "5 eV": 7.2}, "colour_CIELAB": {"L*": 78, "a*": -1, "b*": 3, "C*": 3}, "sunlight_absorbed_by_an_opaque_piece_percent": 46, "daylight_through_a_10_nm_film_percent": 24, "width_of_hyperbolic_range_eV": 0.18, "absorption_of_a_small_sphere_in_water_um2_per_um3": {"400 to 700 nm": 13, "700 to 1350 nm": 5.1}, "mean_interband_ε2_from_800_to_2500_nm": 22}, "ground_state": {"method": "r²SCAN", "program": "dft", "energy_above_hull_meV_per_atom": 138, "magnetic_order": "none"}, "notes_on_the_results": {"notes": ["The free electrons' plasma energy is 4.65 eV (3.0 across c and 6.9 along c). The plasmon is given for light polarised along c, where the crystal conducts best. With the transitions between bands, the lowest plasmon lies at 12.85 eV, where that polarisation's ε₁ rises through zero and ε₂, with the free electrons' part, is 1.1.", "Up to 8 eV, the mean ε₂ of the transitions between bands has local peaks of 19 at 2.2 eV and 7.4 at 7.3 eV. For light polarised along c, the ε₂ of the transitions between bands is already over 1 at 0.3 eV, the lowest energy that is looked at, so no onset is given. A clear window, in which it stays under 1 just above the plasmon, is looked for only where the plasmon lies under 5 eV.", "At 633 nm, by axis, ε is 16 + 18i across c and −7.8 + 15i along c. Depending on the polarisation, it reflects 48% across c and 62% along c, a contrast of 14 points.", "The absorption of a small sphere of it in water has no strong, clear peak between 0.5 and 5 eV, but rises to 70 μm² per μm³ by 5 eV. The sphere's plasmon needs ε₁ near −3.5 and a small ε₂.", "From 1.34 eV to 1.52 eV the crystal is hyperbolic: ε₁ is negative for one polarisation and positive for another, and in both larger in size than ε₂. The loss matters least at 1.37 eV, where ε is 8.8 + 7.8i across c and −24 + 22i along c. Its lower end is set by the positive ε₁, and just beyond it ε is 7.8 + 8.0i across c. Its upper end is set by the negative ε₁, and just beyond it ε is −18 + 18i along c.", "The remaining notes are on the crystal's structure and ground state.", "Another structure of this formula, one from Alexandria in space group Cmcm, lies 98 meV per atom below the crystal."]}, "run_times": {"this_property": ["r²SCAN single point with independent-particle optics (5 atoms, 576 k-points, 85 bands, k·p interpolation between the k-points): 1.9 min on 4 vCPUs (Intel Xeon)."]}}